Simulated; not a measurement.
{"film": "amorphous ZrO₂", "guest": "Ti", "charge": "+4", "method": "Plane-wave PAW DFT in our DFT code, at Γ, in fixed periodic cells with one added atom of the guest. Many starts were proposed by a learned potential, and r²SCAN found every structure here, with a cutoff of 330 eV, coarse grids and a held total spin. Energies are single points at those structures, with a free spin and the program's search for lower electronic states, in r²SCAN, r²SCAN+rVV10 and PBEsol at 570 eV, and in HSE06 and DD-PBE0 at 510 eV. (The cutoffs are smooth, and the program's warnings quote their upper ends, 10% higher.) Another method may prefer another site, spin or path than r²SCAN's. DD-PBE0 is PBE0 with 1/ε∞ of exact exchange, here 0.22. A full shell with a wide gap was tested for a magnetic state only in r²SCAN. There is no spin–orbit coupling, and no thermal or zero-point term. A cell's highest filled and lowest empty Kohn–Sham levels are given where they lie at the guest, shifted for its images, which can put them outside the gap.", "cells": "The film is modelled by 6 periodic cells, with no surface, which were chosen from 12 for a low energy and a wide gap. First the learned potential PET-MAD-S 1.6 quenched them from the melt at a median rate of about 70 K/ps, with springs to keep hot anions from pairing. r²SCAN, in an earlier build of our DFT code, then aged each by keeping whichever of over 100 local disturbances lowered it, and r²SCAN+rVV10 relaxed it to zero stress. This record uses 3 of them.", "check_against_measurements": "This film and charge haven't been checked. In the method's main check, which it missed, singly charged ions' barriers in SiO₂ and As₂Se₃ were about a quarter too low. Six looser comparisons were from 56% too low to 31% too high, and four disputed or doubtful measurements were missed by factors of 2 to 9.", "known_errors": "Cells' barriers scatter by a median 21% of their mean. A missed chain leaves a barrier too high, and a missed site too low. Searched twice as hard from another seed, 11 barriers under 2.8 eV moved by a mean of 7% (37% at worst). Higher ones are usually too high: 11 moved by a mean of 12% (39% at worst), mostly downwards. The RPA, at r²SCAN's structures, differed from 113 full shells' barriers by a mean of 4%, and VASP's r²SCAN from 14 barriers by 1%. In cells four times as large, 9 barriers at charge +1 moved by a mean of 1.4%, and 3 other saddles weren't found again. Real films have rarer and deeper traps, and other defects, than a few small cells do.", "film_alone": {"atoms_in_a_cell": {"O": 72, "Zr": 36}, "density_g_per_cm3": 5.51, "r²SCAN_permittivity_at_Γ_as_a_median_of_three_cells": {"static": 21.48, "optical": 4.61}, "gap_at_Γ_eV": {"r²SCAN": 4.1, "r²SCAN+rVV10": 4.09, "PBEsol": 3.59, "HSE06": 5.17, "DD-PBE0": 5.66}}, "definitions": "A cell's barrier is the highest top on the lowest chain of hops found that takes the guest from its lowest site to a site at least 10 Å away, and counts from the lowest site. The search, in r²SCAN, pulled the guest from the low sites in many directions, ran elastic bands between some of them, converged the saddles that mattered, and relaxed to both sides of each. The other methods were run only at the first site and r²SCAN's one or two highest tops, so they can miss their own highest. It's that atom's own barrier, with no field and no other defect. The charge is the whole cell's, and the barrier has no correction for its images. The film's strain energy is that of its atoms as they stand, with the guest taken away, over the untouched film. Its lasting change compares the last site with the first, each emptied and relaxed. Two of the film's atoms count as bonded up to 0.33 Å over their covalent radii's sum, unless both are Si, Ge, B or P and they share two or more N, O or C neighbours. A bond is listed as broken or made only if their distance also changes by over 0.5 Å, and a metal's contacts with metals, Si or Ge aren't listed.", "this_charge's_mean_energy_over_the_stablest_at_mid-gap_eV": {"r²SCAN": 0.0, "HSE06": 0.0}, "methods_spread_percent_of_r²SCAN's": 10, "methods_agree_on_the_cells'_order": true, "rates": {"about": "log₁₀ of the rate a second of such a move, from each method's mean barrier, with an assumed prefactor of 10¹³ a second, no field, and the film and the charge unchanged. An error of 0.2 eV is 1.5 powers of ten at 400 °C.", "100 °C": {"r²SCAN": -45.6, "r²SCAN+rVV10": -45.8, "PBEsol": -39.9, "HSE06": -45.5, "DD-PBE0": -45.3, "r²SCAN's_slowest_and_fastest_cells": [-53.4, -36.5]}, "400 °C": {"r²SCAN": -19.5, "r²SCAN+rVV10": -19.6, "PBEsol": -16.3, "HSE06": -19.4, "DD-PBE0": -19.3, "r²SCAN's_slowest_and_fastest_cells": [-23.8, -14.4]}}, "by_cell": {"cell 1": {"search": "8 paths that a learned potential proposed, 280 pulls and 12 bands met 203 sites and 32 converged saddles, in 14,572 force calls, of which the last 5,004 gained little or nothing.", "r²SCAN": {"lowest_site": {"film's_bonds_changed": {"broken": {"Zr–O": 7}, "made": {"Zr–O": 7}}, "neighbours_Å": "O 1.84, O 1.85, O 1.89, O 1.94, O 2.08", "guest's_Bader_charge_e": 2.3, "cell's_moment_μB": 0, "lowest_empty_level": {"over_the_film's_valence_edge_eV": 2.89, "share_on_the_guest": 0.67}, "film's_strain_energy_eV": 7.46, "atoms_within_3.6_Å_of_the_guest_xyz": "O 1.77 0.27 -0.43; O -0.47 0.55 -1.70; O -0.10 -1.78 -0.63; O 0.44 1.00 1.61; O -1.96 0.15 0.68; O 1.11 -1.81 1.97; Zr -0.72 -1.42 -2.59; Zr 1.81 0.85 -2.47; Zr -1.47 1.21 2.65; Zr 1.34 -3.07 0.21; Zr 2.50 2.27 0.45; O 1.68 2.65 -1.46; O -1.86 2.71 1.14; O -2.65 -1.26 -1.89; Zr 1.75 -0.13 3.04"}, "highest_top": {"distance_from_the_lowest_site_Å": 6.5, "film's_bonds_changed_since_then": {"broken": {"Zr–O": 13}, "made": {"Zr–O": 13}}, "neighbours_Å": "O 1.80, O 1.81, O 1.82, O 1.83", "guest's_Bader_charge_e": 2.17, "cell's_moment_μB": 0, "lowest_empty_level": {"over_the_film's_valence_edge_eV": 2.84, "share_on_the_guest": 0.57}, "film's_strain_energy_eV": 10.12, "atoms_within_3.6_Å_of_the_guest_xyz": "O -0.96 -1.33 0.74; O -0.23 0.35 -1.76; O -0.54 1.42 0.99; O 1.51 -0.32 0.99; Zr 0.46 0.30 2.72; O 2.54 -0.03 -1.29; Zr -0.16 -3.00 -0.75; Zr 1.55 1.43 -2.30; O 2.03 2.40 -0.53; Zr 3.15 0.94 0.53; O 1.93 -2.64 -0.75; O -1.67 -2.18 -1.92; Zr 0.67 3.19 0.87; O 1.84 1.89 2.14; O -1.55 0.32 3.06; O -2.96 1.20 -1.31; Zr -2.07 -0.17 -2.80"}, "hops": [{"top_eV": 4.13, "neighbours_at_the_top_Å": "O 1.81, O 1.86, O 1.89, O 1.94, O 2.04", "next_site_eV": 1.53, "neighbours_there_Å": "O 1.85, O 1.86, O 1.89, O 1.92, O 2.15", "guest_moves_Å": 4.0, "film's_largest_move_Å": 3.0, "lesser_sites_passed": 3}, {"top_eV": 4.6, "neighbours_at_the_top_Å": "O 1.77, O 1.80, O 1.81, O 2.48, O 2.49", "next_site_eV": 1.94, "neighbours_there_Å": "O 1.85, O 1.90, O 1.93, O 2.04, O 2.06, O 2.13", "guest_moves_Å": 3.0, "film's_largest_move_Å": 3.1, "lesser_sites_passed": 5}, {"top_eV": 4.89, "neighbours_at_the_top_Å": "O 1.79, O 1.83, O 1.93, O 2.02, O 2.35, O 2.51, O 2.66", "next_site_eV": 2.32, "neighbours_there_Å": "O 1.85, O 1.92, O 1.96, O 1.99, O 2.00, O 2.22", "guest_moves_Å": 3.1, "film's_largest_move_Å": 3.6, "lesser_sites_passed": 2}, {"top_eV": 4.91, "neighbours_at_the_top_Å": "O 1.80, O 1.81, O 1.82, O 1.83", "next_site_eV": 2.57, "neighbours_there_Å": "O 1.80, O 1.89, O 1.97, O 2.08, O 2.09, O 2.27, O 2.36", "guest_moves_Å": 4.3, "film's_largest_move_Å": 2.0, "lesser_sites_passed": 6}, {"top_eV": 4.39, "neighbours_at_the_top_Å": "O 1.79, O 1.97, O 2.00, O 2.06, O 2.13, O 2.19", "next_site_eV": 1.67, "neighbours_there_Å": "O 1.83, O 1.89, O 1.95, O 2.04, O 2.08, O 2.11", "guest_moves_Å": 2.5, "film's_largest_move_Å": 1.9, "lesser_sites_passed": 2}, {"top_eV": 4.72, "neighbours_at_the_top_Å": "O 1.84, O 1.88, O 1.88, O 1.89, O 2.02, O 2.59, O 2.71", "next_site_eV": 2.67, "neighbours_there_Å": "O 1.81, O 1.89, O 1.89, O 2.15, O 2.19, O 2.27", "guest_moves_Å": 6.1, "film's_largest_move_Å": 2.4, "lesser_sites_passed": 4}], "film's_bonds_changed_at_the_end": {"broken": {"Zr–O": 21}, "made": {"Zr–O": 23}}, "lasting_change_in_the_film_eV": 2.6}}, "cell 2": {"search": "9 paths that a learned potential proposed, 267 pulls and 9 bands met 209 sites and 61 converged saddles, in 16,578 force calls, of which the last 5,655 gained little or nothing.", "r²SCAN": {"first_site": {"film's_bonds_changed": {"broken": {"Zr–O": 5}, "made": {"Zr–O": 5}}, "neighbours_Å": "O 1.82, O 1.83, O 2.02, O 2.09, O 2.18, O 2.22", "guest's_Bader_charge_e": 2.34, "cell's_moment_μB": 0, "lowest_empty_level": {"over_the_film's_valence_edge_eV": 3.0, "share_on_the_guest": 0.67}, "film's_strain_energy_eV": 7.75, "atoms_within_3.6_Å_of_the_guest_xyz": "O -1.33 -0.17 -1.22; O 0.74 1.46 -0.81; O 1.22 -1.50 -0.57; O 0.81 0.91 1.70; O -0.71 -1.69 1.18; O -1.65 1.24 0.83; Zr 1.25 2.85 0.64; Zr -2.39 1.83 -1.16; Zr 0.36 -3.27 0.44; Zr -0.95 1.47 2.86"}, "highest_top": {"distance_from_the_lowest_site_Å": 9.5, "film's_bonds_changed_since_then": {"broken": {"Zr–O": 9}, "made": {"Zr–O": 7}}, "neighbours_Å": "O 1.77, O 1.80, O 1.96, O 2.18, O 2.22, O 2.50, O 2.75", "guest's_Bader_charge_e": 2.28, "cell's_moment_μB": 0, "lowest_empty_level": {"over_the_film's_valence_edge_eV": 2.82, "share_on_the_guest": 0.58}, "film's_strain_energy_eV": 11.38, "atoms_within_3.6_Å_of_the_guest_xyz": "O 0.93 0.43 1.45; O -1.76 -0.38 -0.04; O 0.96 1.30 -1.11; O 0.25 -1.14 -1.84; O -1.03 1.87 0.60; O 0.50 -2.19 1.11; O 2.33 -1.42 -0.36; Zr 2.46 0.01 -1.80; Zr 0.09 3.08 -0.68; Zr 0.13 2.04 2.43; Zr 0.73 -2.99 -0.84; Zr -3.15 0.90 1.02; O -0.96 2.15 -2.52; O -1.40 -3.04 -0.83"}, "hops": [{"top_eV": 1.67, "neighbours_at_the_top_Å": "O 1.78, O 1.87, O 1.94, O 2.06, O 2.14, O 2.34", "next_site_eV": 0.82, "neighbours_there_Å": "O 1.80, O 1.87, O 1.88, O 1.94, O 1.94", "guest_moves_Å": 2.3, "film's_largest_move_Å": 1.2, "lesser_sites_passed": 1}, {"top_eV": 4.24, "neighbours_at_the_top_Å": "O 1.74, O 1.84, O 1.90, O 1.91, O 2.44, O 2.76", "next_site_eV": 3.05, "neighbours_there_Å": "O 1.79, O 1.83, O 1.86, O 1.90, O 2.14, O 2.65", "guest_moves_Å": 4.0, "film's_largest_move_Å": 1.2, "lesser_sites_passed": 3}, {"top_eV": 3.6, "neighbours_at_the_top_Å": "O 1.84, O 1.98, O 2.06, O 2.12, O 2.15, O 2.15, O 2.33", "next_site_eV": 2.52, "neighbours_there_Å": "O 1.88, O 1.91, O 1.93, O 1.98, O 2.06, O 2.15", "guest_moves_Å": 1.9, "film's_largest_move_Å": 1.2, "lesser_sites_passed": 5}, {"top_eV": 2.89, "neighbours_at_the_top_Å": "O 1.87, O 1.89, O 1.94, O 1.98, O 2.09, O 2.12", "next_site_eV": 2.44, "neighbours_there_Å": "O 1.89, O 1.91, O 1.95, O 1.95, O 2.13, O 2.23", "guest_moves_Å": 0.4, "film's_largest_move_Å": 1.6, "lesser_sites_passed": 2}, {"top_eV": 4.31, "neighbours_at_the_top_Å": "O 1.79, O 1.85, O 1.95, O 2.00, O 2.06, O 2.69", "next_site_eV": 3.87, "neighbours_there_Å": "O 1.78, O 1.88, O 1.90, O 1.97, O 2.23, O 2.31", "guest_moves_Å": 3.4, "film's_largest_move_Å": 1.3, "lesser_sites_passed": 5}, {"top_eV": 4.44, "neighbours_at_the_top_Å": "O 1.77, O 1.80, O 1.96, O 2.18, O 2.22, O 2.50, O 2.75", "next_site_eV": 3.01, "neighbours_there_Å": "O 1.76, O 1.84, O 1.96, O 2.11, O 2.11", "guest_moves_Å": 2.7, "film's_largest_move_Å": 1.6, "lesser_sites_passed": 4}], "film's_bonds_changed_at_the_end": {"broken": {"Zr–O": 4}, "made": {"Zr–O": 3}}, "lasting_change_in_the_film_eV": -0.07}}, "cell 3": {"search": "16 paths that a learned potential proposed, 575 pulls and 23 bands met 375 sites and 86 converged saddles, in 31,020 force calls, of which the last 4,869 gained little or nothing. It had gone on from a lower site that was found after it first ended.", "r²SCAN": {"lowest_site": {"film's_bonds_changed": {"broken": {"Zr–O": 25}, "made": {"Zr–O": 23}}, "neighbours_Å": "O 1.80, O 1.91, O 1.95, O 1.96, O 2.06, O 2.66", "guest's_Bader_charge_e": 2.3, "cell's_moment_μB": 0, "lowest_empty_level": {"over_the_film's_valence_edge_eV": 2.81, "share_on_the_guest": 0.68}, "film's_strain_energy_eV": 7.55, "atoms_within_3.6_Å_of_the_guest_xyz": "O -1.35 -0.67 -0.99; O -0.19 -0.19 1.89; O 1.23 -1.34 -0.69; O 0.90 1.01 -1.42; O -0.99 1.81 -0.02; O 1.71 1.67 1.17; Zr 0.96 2.78 -0.36; Zr -0.41 -2.39 -1.99; Zr -2.57 1.24 -1.35; Zr 2.48 -0.05 -2.15; Zr 1.64 0.45 2.87; O 2.73 -0.96 1.78"}, "highest_top": {"distance_from_the_lowest_site_Å": 9.5, "film's_bonds_changed_since_then": {"broken": {"Zr–O": 20}, "made": {"Zr–O": 23}}, "neighbours_Å": "O 1.79, O 1.83, O 1.90, O 1.94, O 2.68", "guest's_Bader_charge_e": 2.26, "cell's_moment_μB": 0, "lowest_empty_level": {"over_the_film's_valence_edge_eV": 2.34, "share_on_the_guest": 0.69}, "film's_strain_energy_eV": 8.79, "atoms_within_3.6_Å_of_the_guest_xyz": "O -1.00 -1.45 -0.31; O 1.13 -1.05 0.99; O 0.43 1.53 1.04; O -0.15 0.89 -1.71; O -1.54 -0.31 2.17; Zr 0.54 -2.91 0.12; Zr 0.36 0.44 2.92; Zr -0.27 2.90 -0.66; O 2.71 0.03 -1.44; O -2.13 2.22 -0.10; O -2.83 -0.24 -1.76"}, "hops": [{"top_eV": 2.05, "top_is": "the highest point of a pull or a band, as no saddle converged", "neighbours_at_the_top_Å": "O 1.80, O 1.81, O 1.86, O 2.04, O 2.65, O 2.73", "next_site_eV": 1.0, "neighbours_there_Å": "O 1.81, O 1.82, O 1.85, O 1.89, O 2.52", "guest_moves_Å": 1.7, "film's_largest_move_Å": 0.6, "lesser_sites_passed": 2}, {"top_eV": 2.74, "neighbours_at_the_top_Å": "O 1.77, O 1.89, O 1.91, O 1.96, O 2.51, O 2.55", "next_site_eV": 1.31, "neighbours_there_Å": "O 1.79, O 1.92, O 1.96, O 1.99, O 2.25, O 2.44", "guest_moves_Å": 1.8, "film's_largest_move_Å": 1.9, "lesser_sites_passed": 1}, {"top_eV": 2.32, "neighbours_at_the_top_Å": "O 1.81, O 1.85, O 1.94, O 1.98, O 2.69", "next_site_eV": 0.98, "neighbours_there_Å": "O 1.83, O 1.95, O 1.97, O 2.00, O 2.04, O 2.26", "guest_moves_Å": 1.8, "film's_largest_move_Å": 0.6, "lesser_sites_passed": 2}, {"top_eV": 3.52, "neighbours_at_the_top_Å": "O 1.80, O 1.81, O 1.87, O 1.95, O 2.53, O 2.63", "next_site_eV": 1.91, "neighbours_there_Å": "O 1.82, O 1.83, O 1.90, O 1.94, O 2.11", "guest_moves_Å": 2.0, "film's_largest_move_Å": 1.2, "lesser_sites_passed": 2}, {"top_eV": 3.57, "neighbours_at_the_top_Å": "O 1.81, O 1.83, O 1.86, O 2.07, O 2.31, O 2.48", "next_site_eV": 1.6, "neighbours_there_Å": "O 1.86, O 1.91, O 1.96, O 1.98, O 1.99, O 2.15", "guest_moves_Å": 2.0, "film's_largest_move_Å": 1.0}, {"top_eV": 3.67, "neighbours_at_the_top_Å": "O 1.79, O 1.83, O 1.90, O 1.94, O 2.68", "next_site_eV": 1.41, "neighbours_there_Å": "O 1.81, O 1.82, O 1.95, O 1.99, O 2.05, O 2.65", "guest_moves_Å": 3.9, "film's_largest_move_Å": 0.9, "lesser_sites_passed": 3}], "film's_bonds_changed_at_the_end": {"broken": {"Zr–O": 19}, "made": {"Zr–O": 20}}, "lasting_change_in_the_film_eV": 0.65}}}, "doubts": ["Some of these results are doubtful; see the notes after them."], "notes_on_the_results": {"doubts": ["In cell 1 the guest leaves the film damaged, so a lower way probably exists, which may be a collective one."]}, "run_times": ["further relaxations at one charge, in r²SCAN at the searches' cutoff, in our DFT code, 3 runs (109 atoms): 61 to 77 s each on one H100.", "a stretch of the search for hops, in r²SCAN at the searches' cutoff, in our DFT code, 11 runs (109 atoms): 365 to 1,265 s each on one H100.", "searches for saddles and their ends with a learned potential, and not DFT, 10 runs (109 atoms): 353 to 835 s each on one shared H100.", "saddles from proposed paths, in r²SCAN at the searches' cutoff, in our DFT code, 5 runs (109 atoms): 164 to 253 s each on one H100.", "bands that could complete a lower chain, in r²SCAN at the searches' cutoff, in our DFT code, 3 runs (109 atoms): 14 to 52 s each on one H100.", "single points in r²SCAN, with the search for lower states, in our DFT code, 14 runs (108 to 109 atoms): 163 to 695 s each on 8 vCPUs (AMD EPYC 9755).", "single points in r²SCAN, then r²SCAN+rVV10, then PBEsol, with the search for lower states, in our DFT code, 9 runs (109 atoms): 128 to 196 s each on 8 vCPUs (AMD EPYC 9755).", "single points in HSE06, then DD-PBE0, with the search for lower states, in our DFT code, 9 runs (109 atoms): 15 to 22 s each on one H100.", "relaxations of the film with the guest taken out, in r²SCAN at the searches' cutoff, in our DFT code, 5 runs (108 atoms): 209 to 639 s each on 4 vCPUs (AMD EPYC 9755).", "single point with r²SCAN, then the RPA, in our DFT code, 3 runs (109 atoms): 37 to 48 s each on one H100."]}